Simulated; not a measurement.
{"formula": "K2Bi2SnSe6", "space_group": "P-31m", "property": "refractive index and optical absorption", "method": {"name": "r²SCAN+rVV10 by independent particles, moved to HSE06's gap, without excitons, local fields, phonons or spin–orbit coupling", "program": "dft", "known_error": "In our tests on 54 crystals with direct gaps over 1.2 eV, it missed the refractive index measured below the gap by 3% on average, while Abbe numbers were about a quarter too high, and absorption near the edge was often only half the measured."}, "notes": ["If p, d or f levels of Bi form a band edge, spin–orbit coupling mixes them, which can brighten a weak or forbidden transition, though not one that parity forbids, and can shrink the spread between polarisations.", "The onsets share the error of HSE06's gap. In our tests on 150 semiconductors to which it gave 1 to 4 eV, HSE06 missed the measured gap by 0.3 eV on average, and was up to about 1 eV too narrow in ionic ones."], "caution": "Some of these results are doubtful; see the notes after them.", "structure": {"cell": {"a": 7.084, "c": 7.784}, "sites": [["K", "2c", "1/3", "2/3", 0], ["Bi", "2d", "1/3", "2/3", 0.5], ["Sn", "1b", 0, 0, 0.5], ["Se", "6k", 0.3079, 0, 0.291]], "relaxed_in": "r²SCAN+rVV10", "starting_structure": "a calculated one, made by putting other elements into a structure from the Materials Project or the Crystallography Open Database and relaxing it with the learned potential PET-OMat"}, "values": {"refractive_index_at_long_wavelengths": 2.9, "electronic_permittivity": 8.39, "refractive_index_at_589_nm": 3.42, "refractive_index_at_589_nm_by_polarisation": {"across c": 3.65, "along c": 2.92}, "birefringence_at_long_wavelengths": 0.368, "birefringence_at_589_nm": 0.731, "abbe_number": null, "onset_of_direct_absorption_at_1_per_μm_eV": 1.81, "onset_above_band_gap_eV": 0.5, "onset_of_direct_absorption_at_10_per_μm_eV": 2.79, "direct_absorption_at_589_nm_per_μm": 2.9, "efficiency_of_an_ideal_solar_cell_0.5_μm_thick_by_direct_absorption_percent": 18.0}, "ground_state": {"method": "r²SCAN+rVV10", "program": "dft", "energy_above_hull_meV_per_atom": 37, "magnetic_order": "none"}, "notes_on_the_results": {"notes": ["Every transition is moved up by 0.41 eV, which makes the least direct gap 1.67 eV, as in HSE06. The band gap in HSE06 is 1.30 eV, and without phonons nothing is absorbed between the two.", "The transition across r²SCAN+rVV10's least direct gap, at L, is weak: its Kane energy 2|p|²/m is 0.01 eV, as a mean over polarisations (0.02 across c and 0.00 along c). The first transition at that point whose mean Kane energy is 1 eV or more lies 1.55 eV higher.", "Some polarisation reaches 1 per μm at 1.78 eV, and at 2.53 eV all of them do, a spread of 0.75 eV. By axis, it is first reached at 1.78 eV across c and 2.53 eV along c.", "Up to 9 eV, the mean ε₂, smoothed by 0.1 eV, has 5 peaks, of which the lowest in energy and the most prominent are 1.8 at 2.3 eV, 19 at 3.9 eV, 12 at 5.1 eV and 7.2 at 6.1 eV.", "Light of 589 nm lies above the direct gap, so the index there is the real part of a complex one, which we haven't tested and which can change fast with the wavelength. The mean index rises by 0.1699 from 656 to 486 nm, for an Abbe number of 14.3, which doesn't count, since the crystal absorbs at or near those wavelengths.", "Sunlight (AM1.5G) offers 35.7 mA/cm² above the band gap of 1.30 eV, of which a film 500 nm thick on a mirror, with no reflection at its front, absorbs 19.7 by direct transitions. With only the radiative loss of a perfect absorber with that gap, a film's efficiency would be 18.0%. With so indirect a gap a real film also absorbs with a phonon's help, as silicon does, and could be far more efficient.", "Spin–orbit coupling, which is left out, narrows the least direct gap by 0.08 eV, and may move the onsets by as much.", "The remaining notes are on the crystal's structure and ground state.", "Spin–orbit coupling narrows the gap in r²SCAN+rVV10 little, if at all. In our tests on such compounds of Pb, Bi or Po, that gap was typically 20 to 30% narrower than HSE06's, which may itself be too wide."]}, "run_times": {"this_property": ["HSE06 single point with band energies (11 atoms, 4×4×4 k-mesh, bands at 1 k-point): 36 s on 16 vCPUs (Intel Xeon).", "r²SCAN+rVV10 single point with independent-particle optics (11 atoms, 5×5×5 k-mesh, 139 bands, k·p interpolation between the k-points): 1.8 min on 4 vCPUs (Intel Xeon).", "r²SCAN+rVV10 single point with independent-particle optics (11 atoms, 5×5×5 k-mesh, 1 k-point for the optics, 18 empty bands): 55 s on 4 vCPUs (Intel Xeon).", "Together these used 21 vCPU-minutes."]}}